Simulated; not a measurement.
{"formula": "ZnMnGeO4", "space_group": "Pnma", "property": "lattice thermal conductivity", "of": {"temperature_K": 300}, "method": {"name": "the phonons' Boltzmann equation with three-phonon, four-phonon and isotope scattering but none by spins, and wave-like tunnelling between branches, on forces from r²SCAN+U", "program": "The DFT code, phono3py 4.13 and FourPhonon 1.3, with our own scripts for the force constants", "known_error": "In our test of r²SCAN near 300 K on 7 crystals with such strongly damped phonons, it was typically a factor of 1.4 from the measured value, and mostly too low. None of those was a metal or a magnet, or held hydrogen."}, "notes": ["The crystal is taken as perfectly ordered, and any mixing of its elements on one kind of site, as in a solid solution, would usually lower the conductivity, and greatly if their masses differ widely.", "The conductivity is a mean over directions, for the perfect lattice as it is at 0 K, whether or not that survives to this temperature.", "The force constants were fitted to the forces in 50 randomly displaced supercells, with Born charges found by perturbation theory with PBEsol+U, on the crystal as relaxed in that, with a U of 3.9 eV on Mn.", "The forces are those of the antiferromagnetic state that was calculated, at 0 K. Heat that the spins carry is left out, and so is their scattering of phonons. That scattering would lower the lattice's part, above all where the spins are disordered. In our test at 300 K, MnF₂, MnO and MnTe, and NiO and Fe₂O₃ with a U, came out at 0.7 to 1.4 times their measured conductivities, but Cr₂O₃ at 3.4 times.", "The strongest bonds set the cubic forces' share, which says little of a loosely held atom.", "The carriers' medians are weighted by the heat that each mode carries, and that of the free path needn't be the product of the other two. These medians follow whichever modes still carry the heat, so more scattering can raise them.", "The carriers' speed along a direction is only its part that way, and the figures that name no direction are of the mean.", "Branches are counted from the lowest at each wavevector.", "The phonons' mesh has 189 wavevectors, and a listed mode's share of the heat is that of all its equivalent wavevectors together. The modes nearest Γ also stand for the longer waves that the mesh misses, so their shares, and those of the lowest frequencies, depend on the mesh.", "Tunnelling between branches is in the conductivity, and is left out of the shares of the heat and of the medians.", "An element's sites are numbered in the order in which the structure lists them.", "The heat capacity and the diffusivity too are the vibrations' alone.", "Wavevectors q are in the reciprocal axes of the conventional cell.", "The remaining notes are on the crystal's structure and ground state.", "In our tests on oxides of divalent Mn or Ni, the gap in r²SCAN with a U was mostly too narrow, by up to 1.8 eV.", "r²SCAN+U can choose the wrong magnetic order, or give one to a crystal that really has none."], "caution": "Some of these results are doubtful; see the notes after them.", "values": {"conductivity_W_per_m_K": 3.2, "conductivity_by_axis_W_per_m_K": {"a": 1.8, "b": 3.7, "c": 4.3}, "isotopically_pure_conductivity_W_per_m_K": 3.3, "conductivity_in_100_nm_grains_W_per_m_K": 2.5, "conductivity_by_axis_within_one_100_nm_grain_W_per_m_K": {"a": 1.5, "b": 2.9, "c": 3.0}, "frequency_below_which_heat_is_carried_in_100_nm_grains_cm-1": {"50%": 68, "90%": 199}, "percent_of_heat_by_the_lowest_three_branches_in_100_nm_grains": 51, "lattice_thermal_diffusivity_mm2_per_s": 1.2, "isochoric_heat_capacity_MJ_per_m3_K": 2.75, "heat_carriers": {"median_free_path_nm": 25, "median_speed_km_per_s": 2.9, "median_lifetime_ps": 6.5, "percent_of_heat_capacity_that_carries_half_the_heat": 0.56}, "heat_carriers_along_the_best_direction": {"median_speed_km_per_s": 2.4, "median_lifetime_ps": 7.5, "percent_of_heat_capacity_that_carries_half_the_heat": 0.21}, "heat_carriers_along_the_worst_direction": {"median_speed_km_per_s": 2.0, "median_lifetime_ps": 6.3, "percent_of_heat_capacity_that_carries_half_the_heat": 0.29}, "frequency_below_which_heat_is_carried_cm-1": {"50%": 56, "90%": 156}, "percent_of_heat_by_frequency_cm-1": {"0 to 50": 35, "50 to 100": 42, "100 to 150": 11, "150 to 200": 4, "200 to 250": 2, "250 to 300": 1, "over 300": 5}, "percent_of_heat_by_branch": {"1": 18, "2": 25, "3": 10, "4": 19, "5": 4, "6": 1, "7 to 84": 23}, "modes_that_carry_the_most_heat": [{"branch": 4, "at": "q = (0, 0, 1/9)", "equivalent_wavevectors": 2, "frequency_cm-1": 53, "speed_km_per_s": 7.1, "lifetime_ps": 30, "percent_of_heat": 11.0}, {"branch": 2, "at": "q = (0, 1/7, 1/9)", "equivalent_wavevectors": 4, "frequency_cm-1": 38, "speed_km_per_s": 3.5, "lifetime_ps": 32, "percent_of_heat": 5.4}, {"branch": 3, "at": "q = (0, 1/7, 0)", "equivalent_wavevectors": 2, "frequency_cm-1": 47, "speed_km_per_s": 5.9, "lifetime_ps": 19, "percent_of_heat": 5.1}, {"branch": 4, "at": "q = (0, 1/7, 1/9)", "equivalent_wavevectors": 4, "frequency_cm-1": 66, "speed_km_per_s": 5.9, "lifetime_ps": 6.6, "percent_of_heat": 3.2}, {"branch": 2, "at": "q = (1/3, 0, 1/9)", "equivalent_wavevectors": 4, "frequency_cm-1": 43, "speed_km_per_s": 3.2, "lifetime_ps": 17, "percent_of_heat": 3.1}, {"branch": 2, "at": "q = (1/3, 1/7, 1/9)", "equivalent_wavevectors": 8, "frequency_cm-1": 48, "speed_km_per_s": 2.9, "lifetime_ps": 10, "percent_of_heat": 2.6}, {"branch": 1, "at": "q = (1/3, 1/7, 1/9)", "equivalent_wavevectors": 8, "frequency_cm-1": 43, "speed_km_per_s": 2.9, "lifetime_ps": 9.4, "percent_of_heat": 2.3}, {"branch": 5, "at": "q = (1/3, 0, 1/9)", "equivalent_wavevectors": 4, "frequency_cm-1": 75, "speed_km_per_s": 5.2, "lifetime_ps": 4.2, "percent_of_heat": 2.0}], "heat_capacity_weighted_anharmonic_linewidth_percent_of_frequency": 4.3, "cubic_forces_at_classical_thermal_displacements_percent_of_harmonic": 16, "four_phonon_percent_of_heat_carrying_phonons_scattering": 12, "tunnelling_percent_of_conductivity": 16}, "structure": {"cell": {"a": 10.696, "b": 6.187, "c": 4.971}, "sites": [["Zn", "4a", 0, 0, 0], ["Mn", "4c", 0.2231, 0.25, 0.489], ["Ge", "4c", 0.4094, 0.25, 0.9307], ["O", "4c", 0.0577, 0.25, 0.7363], ["O", "4c", 0.4115, 0.25, 0.2805], ["O", "8d", 0.1596, 0.5255, 0.2686]], "relaxed_in": "r²SCAN+U (U = 1.7 eV on Mn)", "starting_structure": "a calculated one from the Materials Project"}, "ground_state": {"method": "r²SCAN+U", "program": "dft", "energy_above_hull_meV_per_atom": 23, "magnetic_order": "antiferromagnetic"}, "notes_on_the_results": {"notes": ["The conductivity would be 12% higher without four-phonon scattering, and unchanged in the relaxation-time approximation.", "Our own correction for the longest sound waves, which phono3py's mesh samples poorly, gives 14% of the conductivity.", "The grains' walls are taken to scatter every phonon. The conductivity in grains includes 0.53 W/(m K) of tunnelling, which was calculated again with the walls' scattering added to the modes' widths. The values by axis within one grain include tunnelling.", "Tunnelling isn't calculated again for the mean values without four-phonon scattering and with one isotope of each element, but is held at 0.53 W/(m K).", "By the fitted force constants, the lowest optical mode at Γ is 42 cm⁻¹, moving the atoms mostly along b, with 50% of its kinetic energy on Zn, 20% on Ge, 16% on O and 13% on Mn; and the lowest mode of the waves that double the cell, at q = (1/2, 0, 0), is 34 cm⁻¹, moving the atoms mostly along b, with 35% of its kinetic energy on Zn, 26% on Ge, 22% on O (11% on O3) and 17% on Mn. Under 40 cm⁻¹ the fit can be off by tens of cm⁻¹, and can hide a weak instability. A mode can be low because its atoms are heavy, so these shares needn't show which atom is held most loosely.", "At 300 K its phonons are strongly damped. Heat then also shifts their frequencies, which is left out, and can change the value by a third or more.", "A separate calculation of its harmonic spectrum, by frozen waves, found no imaginary mode at its own wavevectors."]}, "run_times": {"this_property": ["Drawing of randomly displaced supercells: 3 s on 4 vCPUs (AMD EPYC).", "r²SCAN+U single point, 54 runs (spin-polarised): from 28 s (84 atoms, 2×2×2 k-mesh) to 2.9 min (140 atoms, 12 k-points) on 16 vCPUs (AMD EPYC), summing to 64 min.", "PBEsol+U single point (28 atoms, 36 k-points, spin-polarised): 38 s on 4 vCPUs (AMD EPYC).", "PBEsol+U single point (28 atoms, 120 k-points, spin-polarised): 24 s on 16 vCPUs (AMD EPYC).", "PBEsol+U relaxation (28 atoms, 36 k-points, spin-polarised, 5 steps): 21 s on 16 vCPUs (AMD EPYC).", "PBEsol+U single point with band energies, 3 runs (28 atoms, 120 k-points, spin-polarised): from 27 s (bands at 7 k-points) to 53 s (bands at 68 k-points) on 16 vCPUs (AMD EPYC), summing to 1.8 min.", "PBEsol+U DFPT permittivity and Born charges with their ground state (28 atoms, 48 k-points, 192-point k-mesh for the field's response in a reduced basis, spin-polarised): 7.7 min on 16 vCPUs (AMD EPYC).", "phono3py and FourPhonon, phonon Boltzmann transport with three-phonon scattering and randomly sampled four-phonon processes, after a fit of force constants to given forces (28 atoms, 189 three-phonon q-points): 5.5 min on 16 vCPUs (Intel Xeon).", "Together these used 21 vCPU-hours."]}}